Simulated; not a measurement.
{"material": "TiSi₂ on AlGaAs₂(001)", "family": "semiconductors under one contact", "design": {"semiconductor": "AlGaAs2", "face": "(001)", "contact": "TiSi2"}, "name": "TiSi₂ on AlGaAs₂(001)", "semiconductor": "AlGaAs2", "semiconductor_face": "(001)", "contact": "TiSi2", "contact_structure": "C54", "contact_space_group": "Fddd", "spin": "none, so any magnetic order is left out", "terminating_element": null, "segregated_element": null, "method": "Periodic cells of alternating semiconductor and contact, each with two interfaces and its own orientation of the contact, which takes the strain. The learned potential PET-MAD chose each cell's endings and arrangement. Our DFT code then relaxed all but the semiconductor's middle in r²SCAN (PAW, 480 eV). A barrier joins r²SCAN's Fermi level to the bulk's HSE06 band edges through the electrostatic potential in that middle, with spin–orbit coupling in the valence edge. It and the interface energy are means of the cell's two interfaces. The interface energy is against the bulk semiconductor and the strained contact, whose strain energy is the learned potential's, at the chemical potentials given, which are in the middle of any range that is left free, and against the pure element for any added atoms. That with no reservoir has each cell at the potentials that favour it least, of those that the two crystals allow with the difference between the two mixed elements held as given. A relaxation has settled once its forces are under 0.12 eV/Å and the next step promises under 0.03 eV, or once they are under 0.35 eV/Å and two steps have gained under 0.03 eV.", "check_against_measurements": {"summary": "The calculated electron barriers were compared with 84 published values, for cleanly laid metals and a few silicides on 16 semiconductors, and their difference between two semiconductors under one contact was 0.42 eV off (root mean square), or 0.38 eV without two partly finished cases. Diamond, SiC, GaN and ZnO were then set aside, as their barriers had been 0.6 to 1.2 eV off in separate checks of changing the contact, and on the other eleven it was 0.30 eV off, against 0.58 eV for predicting none, with barriers that were 0.16 eV too low on average, and nearly 0.4 eV on ZnS, ZnTe and CdTe. The difference between two contacts on one III–V crystal was worse than predicting none, and so was that between two nitrides or other such compounds on Si or Ge. On Ge, counting a later comparison, six of the seven contacts that were calculated under 0.35 eV measure 0.49 to 0.60. The ordered alloys, InAs, GaSb, AlSb, AlP, BP, BAs, BeTe, CdSe, the polar faces of CdS, compound contacts on any of these but Si and Ge, hole barriers, interface energies and the effect of changing the face are unchecked.", "properties": {"electron barrier": {"bar": "missed, with an error in a change of 0.42 eV, against a bar of 0.40 and 1.50 for predicting no change, once two partly finished cases are counted", "least_change_taken_as_resolved": "0.45 eV"}}, "failed": {"a barrier's change between two contacts on one III–V crystal": "an error in a change of 0.22 eV, against a bar of 0.40 and 0.17 for predicting no change", "a barrier's change between two nitrides or other such compounds on Si or Ge": "an error in a change of 0.36 eV, against a bar of 0.40 and 0.26 for predicting no change"}}, "notes": ["arsenic's chemical potential is against its layers as r²SCAN relaxed them, which lie much further apart than in grey arsenic", "every interface is clean and at 0 K; the search lets the outer 3 to 4 Å of each crystal mix, which for a reactive metal can take up most or all of the contact, as that may be only 11 Å thick", "the search is short and can miss the lowest arrangement, and the barriers have no image lowering or band bending", "the k-mesh is shifted to leave out the zone's centre, so states at a band's very edge aren't sampled; a negative barrier means that the Fermi level lies in the band, and its size is rough", "VASP supplied the band edges' small steps from the k-mesh to the true extrema, and the spin–orbit shift", "the two mixed elements' chemical potentials differ as the energies of formation of AlAs and GaAs do, or as nearly as the contact allows", "AlGaAs₂ is an ordered crystal, which stands for the alloy with equal parts", "a parent compound's calculated gap is 0.2 to 0.4 eV too narrow, so this crystal's is probably narrower than the real alloy's"], "caution": "Some of these results are doubtful; see the notes after them.", "electron_barrier_eV": 0.8, "hole_barrier_eV": 0.94, "hse06_band_gap_eV": 1.74, "interface_energy_J_per_m2": 1.34, "interface_energy_with_no_reservoir_J_per_m2": 1.75, "values_are": "means over the cells", "cells_without_a_result": 0, "barrier_standard_error_eV": 0.11, "barrier_standard_error_is": "from these cells' scatter", "chemical_potentials_against_the_elements_eV": {"Al": -0.79, "Ga": -0.45, "As": -0.45, "Ti": -0.79, "Si": -0.4}, "cells": [{"contact_face": "(001)", "contact_strains_percent": [1.2, -2.9], "area_angstrom2": 96.7, "formula": "Al24As54Ga24Si70Ti38", "electron_barrier_eV": 0.55, "hole_barrier_eV": 1.19, "interface_energy_J_per_m2": 1.34, "k_mesh": [4, 2, 1], "largest_force_eV_per_angstrom": 0.037, "relaxation_settled": true, "thickest_mixed_layer_angstrom": 0.1, "contact_atoms": 108, "contact_atoms_over_3.6_angstrom_from_the_semiconductors": 76, "structure_from_the_learned_potential": {"lattice_angstrom": [[-8.029, 0.0, 0.0], [-4.015, -12.044, 0.0], [0.001, -4.031, 40.034]], "species": ["Si", "Si", "Si", "Si", "Si", "Si", "Si", "Si", "Si", "Si", "Ti", "Ti", "Ti", "Ti", "Ti", "Si", "Si", "Si", "Si", "Ti", "Si", "Si", "Si", "Si", "Si", "Si", "Ti", "Ti", "Ti", "Ti", "As", "Ti", "As", "As", "As", "As", "As", "Al", "Al", "Al", "Al", "Al", "Al", "As", "As", "As", "As", "As", "As", "Ga", "Ga", "Ga", "Ga", "Ga", "Ga", "As", "As", "As", "As", "As", "As", "Al", "Al", "Al", "Al", "Al", "Al", "As", "As", "As", "As", "As", "As", "Ga", "Ga", "Ga", "Ga", "Ga", "Ga", "As", "As", "As", "As", "As", "As", "Al", "Al", "Al", "Al", "Al", "Al", "As", "As", "As", "As", "As", "As", "Ga", "Ga", "Ga", "Ga", "Ga", "Ga", "As", "As", "As", "As", "As", "As", "Al", "Al", "Al", "Al", "Al", "Al", "As", "As", "As", "As", "As", "As", "Ga", "Ga", "Ga", "Ga", "Ga", "Ga", "As", "As", "As", "As", "As", "Ti", "Ti", "As", "Ti", "Ti", "Ti", "Ti", "Si", "Si", "Si", "Si", "Ti", "Si", "Si", "Si", "Si", "Si", "Si", "Ti", "Ti", "Si", "Si", "Si", "Si", "Si", "Si", "Si", "Si", "Ti", "Ti", "Ti", "Si", "Si", "Ti", "Ti", "Ti", "Ti", "Ti", "Si", "Si", "Si", "Si", "Si", "Si", "Si", "Si", "Si", "Si", "Si", "Si", "Si", "Si", "Si", "Si", "Si", "Si", "Si", "Si", "Ti", "Ti", "Ti", "Ti", "Ti", "Ti", "Ti", "Ti", "Ti", "Ti", "Si", "Si", "Si", "Si", "Si", "Si", "Si", "Si", "Si", "Si"], "cartesian_positions_angstrom": [[-0.645, -0.756, -15.671], [-7.377, -3.252, -15.67], [-3.387, -5.613, -15.647], [-8.649, -10.438, -15.645], [-11.403, -10.428, -15.644], [-8.662, -5.623, -15.645], [-4.651, -3.191, -15.639], [-3.371, -0.815, -15.636], [-7.368, -8.056, -15.616], [-4.671, -7.995, -15.615], [-1.98, -3.243, -15.619], [-6.044, -0.762, -15.62], [-10.034, -8.025, -15.606], [-6.0, -10.432, -15.578], [-6.036, -5.618, -15.579], [-5.386, -2.061, -13.628], [-2.638, -1.944, -13.625], [-6.97, -9.322, -13.551], [-5.073, -6.726, -13.546], [-8.026, -2.004, -13.545], [-9.394, -9.386, -13.535], [-2.652, -6.664, -13.537], [-5.187, -11.672, -13.448], [-10.806, -11.527, -13.447], [-6.852, -4.379, -13.452], [-9.266, -4.526, -13.446], [-3.975, -9.14, -13.435], [-8.065, -6.912, -13.433], [-3.971, -4.336, -13.403], [-8.067, -11.714, -13.399], [-6.016, -8.026, -11.661], [-4.014, -2.005, -11.571], [-10.023, -8.023, -11.495], [-6.277, -11.91, -11.345], [-5.759, -4.137, -11.346], [-5.849, -0.026, -11.32], [-2.169, -3.977, -11.321], [-9.984, -10.002, -9.958], [-2.052, -6.044, -9.956], [-5.98, -6.114, -9.944], [-6.06, -9.934, -9.941], [-6.115, -2.076, -9.913], [-1.908, -1.927, -9.912], [-8.031, -6.062, -8.58], [-4.006, -9.989, -8.583], [-4.014, -2.004, -8.559], [-8.026, -9.968, -8.504], [-4.013, -6.085, -8.507], [-8.026, -2.001, -8.449], [-8.025, -12.006, -7.118], [-4.016, -4.047, -7.12], [-8.03, -4.085, -7.094], [-4.01, -11.964, -7.093], [-8.032, -7.998, -7.059], [-4.006, -8.053, -7.061], [-10.034, -8.029, -5.655], [-2.012, -4.02, -5.69], [-6.019, -8.029, -5.662], [-6.017, -4.015, -5.69], [-10.028, -12.038, -5.69], [-6.022, -12.043, -5.69], [-10.037, -10.037, -4.256], [-2.007, -6.022, -4.256], [-6.022, -10.037, -4.256], [-6.022, -6.022, -4.256], [-6.022, -2.007, -4.256], [-2.007, -2.007, -4.256], [-8.029, -10.037, -2.844], [-8.029, -6.022, -2.844], [-4.015, -10.037, -2.844], [-4.015, -6.022, -2.844], [-4.015, -2.007, -2.844], [-8.029, -2.007, -2.844], [-8.029, -8.029, -1.422], [-8.029, -4.015, -1.422], [-4.015, -8.029, -1.422], [-4.015, -4.015, -1.422], [-8.029, -12.044, -1.422], [0.0, 0.0, -1.422], [-10.037, -8.029, 0.0], [-2.007, -4.015, 0.0], [-6.022, -8.029, 0.0], [-6.022, -4.015, 0.0], [-10.037, -12.044, 0.0], [-6.022, -12.044, 0.0], [-10.037, -10.037, 1.411], [-2.007, -6.022, 1.411], [-6.022, -10.037, 1.411], [-6.022, -6.022, 1.411], [-6.022, -2.007, 1.411], [-2.007, -2.007, 1.411], [-8.029, -10.037, 2.822], [-8.029, -6.022, 2.822], [-4.015, -10.037, 2.822], [-4.015, -6.022, 2.822], [-4.015, -2.007, 2.822], [-8.029, -2.007, 2.822], [-8.029, -8.029, 4.245], [-8.029, -4.015, 4.245], [-4.015, -8.029, 4.245], [-4.015, -4.015, 4.245], [-8.029, -12.044, 4.245], [0.0, 0.0, 4.245], [-10.036, -8.017, 5.682], [-2.007, -4.005, 5.691], [-6.022, -8.047, 5.692], [-6.022, -4.036, 5.681], [-10.036, -12.047, 5.664], [-6.022, -12.048, 5.679], [-6.025, -2.014, 7.052], [-10.038, -10.038, 7.056], [-2.01, -1.994, 7.1], [-6.024, -10.058, 7.1], [-6.026, -6.042, 7.096], [-2.011, -6.01, 7.095], [-4.044, -1.93, 8.498], [-8.006, -1.926, 8.5], [-8.056, -10.135, 8.501], [-3.992, -10.131, 8.501], [-8.034, -6.031, 8.524], [-4.018, -6.032, 8.524], [-8.006, -3.903, 9.852], [-4.032, -3.908, 9.853], [-8.055, -8.158, 9.852], [-4.0, -8.153, 9.854], [-4.057, -0.015, 10.08], [-7.984, -0.007, 10.08], [-6.026, -7.94, 11.298], [-2.008, -4.116, 11.302], [-2.006, -0.022, 11.34], [-10.047, -8.017, 11.478], [-6.021, -4.044, 11.481], [-8.031, -6.031, 11.527], [-4.011, -6.028, 11.553], [-6.02, -0.012, 11.667], [-10.036, -9.753, 13.556], [-6.016, -2.307, 13.56], [-6.019, -7.258, 13.687], [-2.002, -4.805, 13.689], [-7.395, -4.78, 13.698], [-8.656, -7.284, 13.702], [-4.642, -4.748, 13.704], [-3.383, -7.313, 13.703], [-2.004, -0.009, 13.749], [-7.447, -9.683, 13.78], [-3.424, -2.39, 13.778], [-8.606, -2.377, 13.784], [-4.601, -9.669, 13.78], [-8.568, -12.043, 13.804], [-7.486, -0.012, 13.804], [-6.021, -4.827, 15.844], [-10.032, -7.237, 15.843], [-3.332, -9.694, 15.847], [-8.704, -9.616, 15.85], [-4.689, -2.368, 15.846], [-7.346, -2.447, 15.852], [-7.375, -7.275, 15.842], [-8.675, -4.786, 15.841], [-4.674, -7.205, 15.841], [-3.349, -4.859, 15.842], [-6.019, -0.009, 15.886], [-6.022, -9.647, 15.886], [-2.003, -2.417, 15.886], [-4.686, -12.023, 15.936], [-3.336, -0.041, 15.937], [-8.026, -6.032, 17.975], [-4.013, -3.626, 17.973], [-8.017, -1.224, 18.009], [-8.035, -10.84, 18.008], [-4.01, -8.438, 17.973], [-5.368, -1.266, 18.01], [-5.368, -10.885, 18.022], [-9.39, -8.482, 17.994], [-5.369, -6.082, 17.983], [-1.348, -3.677, 17.995], [-6.663, -3.58, 17.996], [-2.654, -1.178, 18.024], [-10.685, -10.796, 18.012], [-6.675, -8.386, 17.997], [-2.654, -5.98, 17.984], [-6.668, -5.98, 20.12], [-2.654, -3.575, 20.122], [-6.667, -1.162, 20.144], [-6.67, -10.803, 20.147], [-10.686, -8.392, 20.124], [-5.364, -3.674, 20.126], [-1.351, -1.263, 20.149], [-9.383, -10.904, 20.145], [-5.367, -8.49, 20.124], [-9.382, -6.085, 20.122], [-4.01, -1.218, 20.163], [-4.012, -10.847, 20.163], [-8.026, -8.446, 20.149], [-4.011, -6.032, 20.143], [-8.026, -3.62, 20.15], [-6.011, -7.235, 22.24], [-2.011, -4.831, 22.24], [-6.011, -2.42, 22.245], [-2.003, -0.011, 22.265], [-10.038, -9.646, 22.245], [-3.34, -2.476, 22.28], [-7.371, -0.053, 22.278], [-7.368, -9.696, 22.281], [-3.35, -7.282, 22.261], [-7.376, -4.876, 22.258], [-4.672, -4.782, 22.262], [-8.683, -2.368, 22.282], [-8.681, -12.011, 22.277], [-4.682, -9.587, 22.28], [-8.676, -7.188, 22.259]]}, "structure_relaxed_in_r2scan": {"lattice_angstrom": [[-8.029, 0.0, 0.0], [-4.015, -12.044, 0.0], [0.002, -4.028, 40.096]], "species": ["Si", "Si", "Si", "Si", "Si", "Si", "Si", "Si", "Si", "Si", "Ti", "Ti", "Ti", "Ti", "Ti", "Si", "Si", "Si", "Si", "Ti", "Si", "Si", "Si", "Si", "Si", "Si", "Ti", "Ti", "Ti", "Ti", "As", "Ti", "As", "As", "As", "As", "As", "Al", "Al", "Al", "Al", "Al", "Al", "As", "As", "As", "As", "As", "As", "Ga", "Ga", "Ga", "Ga", "Ga", "Ga", "As", "As", "As", "As", "As", "As", "Al", "Al", "Al", "Al", "Al", "Al", "As", "As", "As", "As", "As", "As", "Ga", "Ga", "Ga", "Ga", "Ga", "Ga", "As", "As", "As", "As", "As", "As", "Al", "Al", "Al", "Al", "Al", "Al", "As", "As", "As", "As", "As", "As", "Ga", "Ga", "Ga", "Ga", "Ga", "Ga", "As", "As", "As", "As", "As", "As", "Al", "Al", "Al", "Al", "Al", "Al", "As", "As", "As", "As", "As", "As", "Ga", "Ga", "Ga", "Ga", "Ga", "Ga", "As", "As", "As", "As", "As", "Ti", "Ti", "As", "Ti", "Ti", "Ti", "Ti", "Si", "Si", "Si", "Si", "Ti", "Si", "Si", "Si", "Si", "Si", "Si", "Ti", "Ti", "Si", "Si", "Si", "Si", "Si", "Si", "Si", "Si", "Ti", "Ti", "Ti", "Si", "Si", "Ti", "Ti", "Ti", "Ti", "Ti", "Si", "Si", "Si", "Si", "Si", "Si", "Si", "Si", "Si", "Si", "Si", "Si", "Si", "Si", "Si", "Si", "Si", "Si", "Si", "Si", "Ti", "Ti", "Ti", "Ti", "Ti", "Ti", "Ti", "Ti", "Ti", "Ti", "Si", "Si", "Si", "Si", "Si", "Si", "Si", "Si", "Si", "Si"], "cartesian_positions_angstrom": [[-0.664, -0.757, -15.713], [-7.362, -3.251, -15.713], [-3.369, -5.629, -15.647], [-8.672, -10.423, -15.647], [-11.396, -10.421, -15.649], [-8.675, -5.631, -15.649], [-4.658, -3.187, -15.663], [-3.369, -0.822, -15.663], [-7.352, -8.053, -15.608], [-4.69, -8.0, -15.608], [-1.981, -3.243, -15.628], [-6.046, -0.765, -15.628], [-10.035, -8.026, -15.606], [-6.008, -10.438, -15.573], [-6.033, -5.615, -15.573], [-5.384, -2.092, -13.63], [-2.642, -1.917, -13.63], [-6.992, -9.336, -13.556], [-5.05, -6.716, -13.556], [-8.028, -2.004, -13.648], [-9.418, -9.391, -13.543], [-2.624, -6.662, -13.543], [-5.211, -11.727, -13.426], [-10.81, -11.522, -13.476], [-6.831, -4.326, -13.426], [-9.26, -4.53, -13.476], [-3.946, -9.134, -13.42], [-8.095, -6.919, -13.42], [-3.947, -4.319, -13.44], [-8.095, -11.734, -13.44], [-6.02, -8.028, -11.647], [-4.013, -2.005, -11.557], [-10.036, -8.027, -11.442], [-6.308, -11.905, -11.303], [-5.734, -4.15, -11.303], [-5.887, -0.075, -11.316], [-2.14, -3.935, -11.316], [-9.986, -10.035, -9.977], [-2.057, -6.02, -9.976], [-5.975, -6.12, -9.928], [-6.068, -9.936, -9.928], [-6.156, -2.101, -9.902], [-1.873, -1.91, -9.901], [-8.04, -6.056, -8.571], [-4.002, -10.0, -8.571], [-4.014, -2.006, -8.572], [-8.04, -9.972, -8.484], [-4.003, -6.085, -8.484], [-8.029, -2.006, -8.409], [-8.027, -12.024, -7.132], [-4.016, -4.033, -7.132], [-8.03, -4.091, -7.082], [-4.012, -11.966, -7.083], [-8.044, -7.999, -7.063], [-3.999, -8.059, -7.063], [-10.036, -8.029, -5.642], [-2.02, -4.022, -5.681], [-6.022, -8.029, -5.663], [-6.012, -4.014, -5.68], [-10.024, -12.035, -5.68], [-6.031, -12.044, -5.68], [-10.037, -10.037, -4.256], [-2.007, -6.022, -4.256], [-6.022, -10.037, -4.256], [-6.022, -6.022, -4.256], [-6.022, -2.007, -4.256], [-2.007, -2.007, -4.256], [-8.029, -10.037, -2.844], [-8.029, -6.022, -2.844], [-4.015, -10.037, -2.844], [-4.015, -6.022, -2.844], [-4.015, -2.007, -2.844], [-8.029, -2.007, -2.844], [-8.029, -8.029, -1.422], [-8.029, -4.015, -1.422], [-4.015, -8.029, -1.422], [-4.015, -4.015, -1.422], [-8.029, -12.044, -1.422], [0.0, 0.0, -1.422], [-10.037, -8.029, 0.0], [-2.007, -4.015, 0.0], [-6.022, -8.029, 0.0], [-6.022, -4.015, 0.0], [-10.037, -12.044, 0.0], [-6.022, -12.044, 0.0], [-10.037, -10.037, 1.411], [-2.007, -6.022, 1.411], [-6.022, -10.037, 1.411], [-6.022, -6.022, 1.411], [-6.022, -2.007, 1.411], [-2.007, -2.007, 1.411], [-8.029, -10.037, 2.822], [-8.029, -6.022, 2.822], [-4.015, -10.037, 2.822], [-4.015, -6.022, 2.822], [-4.015, -2.007, 2.822], [-8.029, -2.007, 2.822], [-8.029, -8.029, 4.245], [-8.029, -4.015, 4.245], [-4.015, -8.029, 4.245], [-4.015, -4.015, 4.245], [-8.029, -12.044, 4.245], [0.0, 0.0, 4.245], [-10.037, -8.012, 5.665], [-2.008, -4.002, 5.672], [-6.021, -8.047, 5.672], [-6.021, -4.037, 5.665], [-10.037, -12.047, 5.651], [-6.022, -12.046, 5.663], [-6.021, -2.017, 7.05], [-10.036, -10.033, 7.05], [-2.008, -1.994, 7.094], [-6.019, -10.056, 7.094], [-6.016, -6.047, 7.091], [-2.011, -6.003, 7.091], [-4.04, -1.927, 8.484], [-8.003, -1.932, 8.482], [-8.053, -10.122, 8.482], [-3.987, -10.127, 8.483], [-8.028, -6.026, 8.485], [-4.013, -6.027, 8.502], [-8.015, -3.922, 9.824], [-4.032, -3.912, 9.836], [-8.04, -8.132, 9.823], [-3.994, -8.143, 9.835], [-4.06, -0.001, 10.058], [-7.98, -0.009, 10.058], [-6.017, -7.919, 11.275], [-2.009, -4.138, 11.276], [-2.005, -0.008, 11.318], [-10.036, -8.036, 11.454], [-6.019, -4.023, 11.455], [-8.027, -6.029, 11.563], [-4.011, -6.029, 11.602], [-6.02, -0.006, 11.653], [-10.029, -9.752, 13.537], [-6.022, -2.309, 13.538], [-6.016, -7.25, 13.691], [-2.007, -4.813, 13.692], [-7.396, -4.82, 13.696], [-8.656, -7.243, 13.696], [-4.667, -4.768, 13.697], [-3.356, -7.295, 13.696], [-2.004, -0.01, 13.728], [-7.427, -9.648, 13.802], [-3.423, -2.435, 13.796], [-8.625, -2.415, 13.802], [-4.599, -9.629, 13.796], [-8.592, -12.035, 13.843], [-7.46, -0.026, 13.843], [-6.026, -4.828, 15.853], [-10.026, -7.235, 15.852], [-3.322, -9.696, 15.865], [-8.706, -9.623, 15.872], [-4.7, -2.367, 15.866], [-7.346, -2.441, 15.872], [-7.377, -7.264, 15.853], [-8.675, -4.8, 15.853], [-4.673, -7.23, 15.853], [-3.35, -4.834, 15.853], [-6.018, -0.01, 15.895], [-6.015, -9.662, 15.902], [-2.007, -2.402, 15.902], [-4.676, -12.025, 15.955], [-3.346, -0.039, 15.955], [-8.025, -6.032, 17.99], [-4.017, -3.625, 17.994], [-8.024, -1.232, 18.038], [-8.027, -10.832, 18.038], [-4.005, -8.439, 17.994], [-5.372, -1.265, 18.041], [-5.362, -10.888, 18.06], [-9.387, -8.474, 18.015], [-5.364, -6.076, 18.004], [-1.349, -3.681, 18.019], [-6.664, -3.59, 18.015], [-2.659, -1.176, 18.06], [-10.68, -10.799, 18.041], [-6.672, -8.384, 18.018], [-2.657, -5.988, 18.004], [-6.674, -5.992, 20.142], [-2.661, -3.579, 20.152], [-6.678, -1.166, 20.182], [-6.671, -10.816, 20.194], [-10.687, -8.401, 20.158], [-5.364, -3.664, 20.158], [-1.351, -1.249, 20.195], [-9.373, -10.899, 20.181], [-5.361, -8.486, 20.152], [-9.377, -6.073, 20.142], [-4.013, -1.22, 20.202], [-4.009, -10.845, 20.202], [-8.023, -8.451, 20.176], [-4.011, -6.032, 20.174], [-8.028, -3.614, 20.176], [-6.008, -7.241, 22.261], [-2.013, -4.824, 22.261], [-6.017, -2.42, 22.289], [-2.003, -0.01, 22.326], [-10.034, -9.645, 22.289], [-3.34, -2.47, 22.322], [-7.373, -0.043, 22.329], [-7.361, -9.682, 22.319], [-3.344, -7.278, 22.293], [-7.372, -4.865, 22.29], [-4.677, -4.788, 22.293], [-8.69, -2.383, 22.32], [-8.678, -12.022, 22.329], [-4.681, -9.596, 22.322], [-8.679, -7.2, 22.29]]}}, {"contact_face": "(111)", "contact_strains_percent": [6.0, 1.2], "area_angstrom2": 96.7, "formula": "Al24As54Ga24Si55Ti34", "electron_barrier_eV": 0.77, "hole_barrier_eV": 0.97, "interface_energy_J_per_m2": 1.09, "rough_electron_barriers_at_the_semiconductors_upper_and_lower_faces_from_the_field_in_its_middle_eV": [0.87, 0.67], "k_mesh": [4, 2, 1], "largest_force_eV_per_angstrom": 0.071, "relaxation_settled": true, "thickest_mixed_layer_angstrom": 0.0, "contact_atoms": 89, "contact_atoms_over_3.6_angstrom_from_the_semiconductors": 58, "structure_from_the_learned_potential": {"lattice_angstrom": [[8.029, 0.0, 0.0], [0.0, 12.044, 0.0], [-0.072, -3.978, 37.983]], "species": ["Si", "Si", "Si", "Si", "Si", "Si", "Si", "Si", "Si", "Si", "Si", "Si", "Ti", "Ti", "Ti", "Ti", "Si", "Ti", "Ti", "Ti", "Ti", "Si", "Si", "Ti", "As", "As", "As", "As", "As", "As", "Al", "Al", "Al", "Al", "Al", "Al", "As", "As", "As", "As", "As", "As", "Ga", "Ga", "Ga", "Ga", "Ga", "Ga", "As", "As", "As", "As", "As", "As", "Al", "Al", "Al", "Al", "Al", "Al", "As", "As", "As", "As", "As", "As", "Ga", "Ga", "Ga", "Ga", "Ga", "Ga", "As", "As", "As", "As", "As", "As", "Al", "Al", "Al", "Al", "Al", "Al", "As", "As", "As", "As", "As", "As", "Ga", "Ga", "Ga", "Ga", "Ga", "Ga", "As", "As", "As", "As", "As", "As", "Al", "Al", "Al", "Al", "Al", "Al", "As", "As", "As", "As", "As", "As", "Ga", "Ga", "Ga", "Ga", "Ga", "Ga", "As", "As", "As", "As", "As", "Ti", "As", "Si", "Si", "Ti", "Ti", "Ti", "Ti", "Si", "Si", "Ti", "Ti", "Ti", "Ti", "Si", "Si", "Si", "Si", "Si", "Si", "Si", "Si", "Si", "Si", "Si", "Si", "Si", "Si", "Si", "Si", "Ti", "Ti", "Ti", "Ti", "Ti", "Ti", "Ti", "Ti", "Si", "Si", "Si", "Si", "Si", "Si", "Si", "Si", "Si", "Si", "Si", "Si", "Si", "Si", "Si", "Si", "Ti", "Ti", "Ti", "Ti", "Ti", "Ti", "Ti", "Ti", "Si", "Si", "Si", "Si"], "cartesian_positions_angstrom": [[1.434, 0.282, -15.492], [5.452, 9.307, -15.486], [1.355, 6.296, -15.465], [5.494, 3.263, -15.426], [3.712, 7.503, -15.322], [7.741, 10.468, -15.278], [3.789, 1.44, -15.255], [7.788, 4.349, -15.126], [3.108, 4.213, -14.36], [6.987, 1.472, -14.234], [7.004, 7.29, -14.203], [2.969, 10.372, -14.208], [1.419, 2.38, -14.022], [5.346, 5.376, -13.98], [1.304, 8.402, -13.976], [5.371, 11.387, -13.953], [2.972, 6.331, -13.265], [4.461, 8.402, -13.079], [0.442, 11.503, -13.073], [4.615, 2.405, -13.022], [0.61, 5.319, -13.008], [2.962, 0.41, -12.993], [6.984, 9.336, -12.919], [7.938, 2.023, -11.794], [6.329, 4.178, -11.741], [2.192, 3.558, -11.619], [6.163, 0.037, -11.526], [2.121, 8.031, -11.519], [5.926, 8.189, -11.066], [1.804, 12.0, -10.982], [2.114, 5.89, -10.203], [5.882, 2.136, -10.05], [6.148, 5.989, -10.008], [1.966, 9.873, -9.825], [5.98, 10.226, -9.812], [1.978, 2.011, -9.717], [4.067, 5.972, -8.662], [0.14, 5.988, -8.632], [7.893, 2.06, -8.525], [3.976, 10.058, -8.453], [4.029, 2.03, -8.449], [7.996, 10.027, -8.455], [4.037, 7.982, -7.141], [0.019, 7.976, -7.107], [8.034, 4.077, -7.107], [4.034, 4.079, -7.088], [8.002, 12.043, -7.09], [3.993, 12.032, -7.032], [6.015, 0.003, -5.654], [6.037, 4.032, -5.673], [6.03, 7.997, -5.694], [1.975, 0.025, -5.661], [2.014, 4.016, -5.684], [2.033, 8.013, -5.692], [6.022, 10.037, -4.256], [6.022, 2.007, -4.256], [6.022, 6.022, -4.256], [2.007, 10.037, -4.256], [2.007, 2.007, -4.256], [2.007, 6.022, -4.256], [0.0, 10.037, -2.844], [0.0, 2.007, -2.844], [0.0, 6.022, -2.844], [4.015, 10.037, -2.844], [4.015, 2.007, -2.844], [4.015, 6.022, -2.844], [0.0, 0.0, -1.422], [8.029, 4.015, -1.422], [8.029, 8.029, -1.422], [4.015, 12.044, -1.422], [4.015, 4.015, -1.422], [4.015, 8.029, -1.422], [6.022, 0.0, 0.0], [6.022, 4.015, 0.0], [6.022, 8.029, 0.0], [2.007, 0.0, 0.0], [2.007, 4.015, 0.0], [2.007, 8.029, 0.0], [6.022, 10.037, 1.411], [6.022, 2.007, 1.411], [6.022, 6.022, 1.411], [2.007, 10.037, 1.411], [2.007, 2.007, 1.411], [2.007, 6.022, 1.411], [0.0, 10.037, 2.822], [0.0, 2.007, 2.822], [0.0, 6.022, 2.822], [4.015, 10.037, 2.822], [4.015, 2.007, 2.822], [4.015, 6.022, 2.822], [0.0, 0.0, 4.245], [8.029, 4.015, 4.245], [8.029, 8.029, 4.245], [4.015, 12.044, 4.245], [4.015, 4.015, 4.245], [4.015, 8.029, 4.245], [6.011, -0.012, 5.646], [6.014, 4.018, 5.697], [6.02, 8.024, 5.678], [2.019, 0.03, 5.651], [2.02, 4.012, 5.709], [2.008, 7.985, 5.676], [1.956, 10.04, 6.981], [6.051, 10.042, 7.062], [5.965, 1.972, 7.07], [5.99, 6.036, 7.116], [2.122, 2.0, 7.131], [1.993, 6.005, 7.156], [0.003, 1.904, 8.348], [3.957, 10.036, 8.349], [0.031, 10.068, 8.485], [7.979, 6.095, 8.552], [4.012, 6.096, 8.614], [4.091, 2.127, 8.644], [7.96, 3.927, 9.638], [4.055, 11.976, 9.723], [3.882, 8.188, 9.894], [0.154, 0.034, 9.925], [7.956, 8.141, 9.994], [4.204, 4.946, 10.788], [1.975, 3.546, 10.904], [6.047, 11.707, 11.216], [5.844, 8.464, 11.35], [6.303, 3.542, 11.402], [2.172, 0.083, 11.419], [4.076, 2.125, 11.439], [1.938, 8.14, 11.477], [4.472, 6.156, 12.96], [0.53, 3.131, 12.974], [6.778, 1.319, 12.975], [2.783, 10.156, 13.026], [2.782, 4.284, 13.096], [6.859, 7.121, 13.154], [0.407, 9.187, 13.259], [4.444, 0.174, 13.249], [6.003, 10.206, 13.666], [2.048, 1.178, 13.909], [6.097, 4.245, 13.937], [2.096, 7.196, 13.964], [0.472, 5.228, 14.217], [0.34, 11.378, 14.18], [4.349, 2.405, 14.208], [4.457, 8.239, 14.235], [7.643, 2.156, 15.216], [3.688, 5.18, 15.265], [3.545, 11.119, 15.245], [7.709, 8.049, 15.346], [5.978, 0.246, 15.375], [1.947, 9.264, 15.463], [1.962, 3.279, 15.471], [5.96, 6.29, 15.522], [1.189, 0.284, 16.341], [5.246, 9.302, 16.35], [1.235, 6.278, 16.404], [5.234, 3.296, 16.384], [7.62, 10.294, 16.616], [3.631, 7.304, 16.675], [7.643, 4.265, 16.665], [3.622, 1.25, 16.604], [2.902, 4.277, 17.654], [6.895, 1.269, 17.599], [2.892, 10.307, 17.63], [6.92, 7.287, 17.682], [1.29, 2.239, 17.931], [5.316, 11.276, 17.912], [1.304, 8.271, 17.948], [5.324, 5.251, 17.955], [0.51, 11.265, 18.824], [4.538, 8.265, 18.862], [0.517, 5.232, 18.867], [4.532, 2.216, 18.829], [2.821, 0.364, 19.089], [6.84, 9.408, 19.108], [2.826, 6.387, 19.117], [6.843, 3.35, 19.11], [2.059, 9.37, 20.033], [6.04, 6.375, 20.058], [2.021, 3.345, 20.035], [6.064, 0.348, 20.037], [0.433, 7.349, 20.316], [4.444, 4.324, 20.312], [0.443, 1.292, 20.342], [4.474, 10.362, 20.325], [3.748, 1.353, 21.282], [7.761, 10.393, 21.292], [3.738, 7.369, 21.312], [7.74, 4.334, 21.309], [2.132, 11.367, 21.53], [6.167, 8.365, 21.622], [2.099, 5.365, 21.58], [6.145, 2.309, 21.597]]}, "structure_relaxed_in_r2scan": {"lattice_angstrom": [[8.029, 0.0, 0.0], [0.0, 12.044, 0.0], [-0.094, -3.998, 38.002]], "species": ["Si", "Si", "Si", "Si", "Si", "Si", "Si", "Si", "Si", "Si", "Si", "Si", "Ti", "Ti", "Ti", "Ti", "Si", "Ti", "Ti", "Ti", "Ti", "Si", "Si", "Ti", "As", "As", "As", "As", "As", "As", "Al", "Al", "Al", "Al", "Al", "Al", "As", "As", "As", "As", "As", "As", "Ga", "Ga", "Ga", "Ga", "Ga", "Ga", "As", "As", "As", "As", "As", "As", "Al", "Al", "Al", "Al", "Al", "Al", "As", "As", "As", "As", "As", "As", "Ga", "Ga", "Ga", "Ga", "Ga", "Ga", "As", "As", "As", "As", "As", "As", "Al", "Al", "Al", "Al", "Al", "Al", "As", "As", "As", "As", "As", "As", "Ga", "Ga", "Ga", "Ga", "Ga", "Ga", "As", "As", "As", "As", "As", "As", "Al", "Al", "Al", "Al", "Al", "Al", "As", "As", "As", "As", "As", "As", "Ga", "Ga", "Ga", "Ga", "Ga", "Ga", "As", "As", "As", "As", "As", "Ti", "As", "Si", "Si", "Ti", "Ti", "Ti", "Ti", "Si", "Si", "Ti", "Ti", "Ti", "Ti", "Si", "Si", "Si", "Si", "Si", "Si", "Si", "Si", "Si", "Si", "Si", "Si", "Si", "Si", "Si", "Si", "Ti", "Ti", "Ti", "Ti", "Ti", "Ti", "Ti", "Ti", "Si", "Si", "Si", "Si", "Si", "Si", "Si", "Si", "Si", "Si", "Si", "Si", "Si", "Si", "Si", "Si", "Ti", "Ti", "Ti", "Ti", "Ti", "Ti", "Ti", "Ti", "Si", "Si", "Si", "Si"], "cartesian_positions_angstrom": [[1.428, 0.288, -15.506], [5.489, 9.305, -15.474], [1.319, 6.335, -15.478], [5.504, 3.285, -15.461], [3.685, 7.546, -15.358], [7.766, 10.46, -15.278], [3.816, 1.423, -15.245], [7.837, 4.322, -15.118], [3.182, 4.178, -14.378], [6.991, 1.553, -14.262], [7.0, 7.308, -14.22], [2.964, 10.394, -14.193], [1.444, 2.378, -14.021], [5.4, 5.344, -13.979], [1.314, 8.411, -13.995], [5.374, 11.41, -13.95], [3.041, 6.312, -13.337], [4.484, 8.415, -13.087], [0.469, 11.496, -13.093], [4.634, 2.379, -13.011], [0.63, 5.369, -12.997], [2.959, 0.421, -12.97], [7.015, 9.329, -12.898], [7.923, 2.044, -11.836], [6.321, 4.188, -11.719], [2.182, 3.525, -11.647], [6.156, 0.041, -11.53], [2.086, 7.924, -11.55], [5.92, 8.213, -11.043], [1.812, 12.004, -10.97], [2.07, 5.811, -10.206], [5.88, 2.132, -10.034], [6.118, 5.991, -10.006], [1.945, 9.841, -9.87], [5.979, 10.255, -9.817], [2.002, 2.015, -9.735], [4.033, 5.963, -8.658], [0.111, 5.993, -8.613], [7.9, 2.056, -8.535], [3.956, 10.058, -8.466], [4.032, 2.023, -8.439], [7.995, 10.022, -8.45], [4.02, 7.979, -7.155], [0.002, 7.978, -7.104], [8.026, 4.065, -7.109], [4.031, 4.072, -7.084], [8.012, 12.053, -7.101], [3.983, 12.025, -7.034], [6.017, -0.0, -5.663], [6.033, 4.029, -5.668], [6.013, 8.0, -5.694], [1.971, 0.024, -5.656], [2.008, 4.015, -5.683], [2.023, 8.015, -5.692], [6.022, 10.037, -4.256], [6.022, 2.007, -4.256], [6.022, 6.022, -4.256], [2.007, 10.037, -4.256], [2.007, 2.007, -4.256], [2.007, 6.022, -4.256], [0.0, 10.037, -2.844], [0.0, 2.007, -2.844], [0.0, 6.022, -2.844], [4.015, 10.037, -2.844], [4.015, 2.007, -2.844], [4.015, 6.022, -2.844], [0.0, 0.0, -1.422], [8.029, 4.015, -1.422], [8.029, 8.029, -1.422], [4.015, 12.044, -1.422], [4.015, 4.015, -1.422], [4.015, 8.029, -1.422], [6.022, 0.0, 0.0], [6.022, 4.015, 0.0], [6.022, 8.029, 0.0], [2.007, 0.0, 0.0], [2.007, 4.015, 0.0], [2.007, 8.029, 0.0], [6.022, 10.037, 1.411], [6.022, 2.007, 1.411], [6.022, 6.022, 1.411], [2.007, 10.037, 1.411], [2.007, 2.007, 1.411], [2.007, 6.022, 1.411], [0.0, 10.037, 2.822], [0.0, 2.007, 2.822], [0.0, 6.022, 2.822], [4.015, 10.037, 2.822], [4.015, 2.007, 2.822], [4.015, 6.022, 2.822], [0.0, 0.0, 4.245], [8.029, 4.015, 4.245], [8.029, 8.029, 4.245], [4.015, 12.044, 4.245], [4.015, 4.015, 4.245], [4.015, 8.029, 4.245], [6.014, -0.012, 5.636], [6.015, 4.015, 5.684], [6.02, 8.019, 5.672], [2.015, 0.026, 5.643], [2.022, 4.009, 5.701], [2.006, 7.99, 5.672], [1.938, 10.044, 6.999], [6.048, 10.044, 7.064], [5.972, 1.969, 7.068], [6.008, 6.03, 7.117], [2.136, 1.992, 7.131], [2.003, 6.007, 7.154], [0.013, 1.911, 8.329], [3.956, 10.051, 8.349], [0.01, 10.097, 8.514], [7.997, 6.109, 8.545], [4.023, 6.108, 8.612], [4.104, 2.133, 8.632], [7.952, 3.934, 9.629], [4.033, 11.99, 9.728], [3.848, 8.209, 9.898], [0.153, 0.09, 9.98], [7.923, 8.146, 10.015], [4.125, 4.93, 10.754], [2.006, 3.553, 10.862], [6.024, 11.695, 11.258], [5.805, 8.44, 11.355], [6.315, 3.552, 11.39], [2.193, 0.104, 11.425], [4.136, 2.119, 11.515], [1.899, 8.121, 11.494], [4.536, 6.187, 12.898], [0.568, 3.153, 12.915], [6.815, 1.354, 12.945], [2.854, 10.161, 13.008], [2.784, 4.367, 13.065], [6.924, 7.143, 13.129], [0.488, 9.21, 13.356], [4.491, 0.177, 13.372], [6.065, 10.169, 13.701], [2.082, 1.195, 13.898], [6.121, 4.268, 13.912], [2.139, 7.19, 13.964], [0.481, 5.253, 14.185], [0.338, 11.434, 14.174], [4.335, 2.477, 14.195], [4.469, 8.253, 14.224], [7.656, 2.208, 15.192], [3.667, 5.192, 15.258], [3.483, 11.118, 15.268], [7.635, 8.088, 15.361], [6.047, 0.234, 15.377], [1.989, 9.194, 15.497], [1.986, 3.302, 15.451], [5.957, 6.27, 15.519], [1.216, 0.28, 16.337], [5.249, 9.3, 16.374], [1.239, 6.268, 16.414], [5.258, 3.285, 16.372], [7.624, 10.321, 16.598], [3.618, 7.308, 16.657], [7.642, 4.292, 16.653], [3.626, 1.278, 16.581], [2.902, 4.251, 17.651], [6.89, 1.256, 17.585], [2.886, 10.291, 17.632], [6.92, 7.259, 17.676], [1.26, 2.26, 17.927], [5.292, 11.292, 17.927], [1.278, 8.272, 17.951], [5.286, 5.265, 17.954], [0.504, 11.273, 18.817], [4.53, 8.262, 18.86], [0.504, 5.247, 18.86], [4.516, 2.22, 18.829], [2.812, 0.352, 19.094], [6.832, 9.392, 19.101], [2.82, 6.363, 19.126], [6.84, 3.336, 19.112], [2.071, 9.348, 20.048], [6.049, 6.351, 20.066], [2.037, 3.33, 20.036], [6.082, 0.325, 20.046], [0.41, 7.362, 20.318], [4.438, 4.331, 20.322], [0.44, 1.3, 20.343], [4.464, 10.354, 20.334], [3.734, 1.327, 21.298], [7.742, 10.363, 21.287], [3.722, 7.357, 21.323], [7.725, 4.322, 21.313], [2.095, 11.369, 21.54], [6.148, 8.356, 21.635], [2.083, 5.368, 21.584], [6.112, 2.326, 21.591]]}}, {"contact_face": "(001)", "contact_strains_percent": [0.8, -2.5], "area_angstrom2": 96.7, "formula": "Al24As49Ga24Si69Ti36", "electron_barrier_eV": 0.8, "hole_barrier_eV": 0.94, "interface_energy_J_per_m2": 1.61, "rough_electron_barriers_at_the_semiconductors_upper_and_lower_faces_from_the_field_in_its_middle_eV": [1.08, 0.52], "k_mesh": [4, 2, 1], "largest_force_eV_per_angstrom": 0.072, "relaxation_settled": true, "thickest_mixed_layer_angstrom": 0.2, "contact_atoms": 105, "contact_atoms_over_3.6_angstrom_from_the_semiconductors": 73, "structure_from_the_learned_potential": {"lattice_angstrom": [[-8.029, 0.0, 0.0], [-4.015, -12.044, 0.0], [2.039, -2.798, 38.378]], "species": ["Si", "Si", "Si", "Si", "Si", "Si", "Si", "Si", "Ti", "Ti", "Ti", "Si", "Si", "Ti", "Ti", "Si", "Si", "Si", "Si", "Ti", "Si", "Si", "Si", "Si", "Si", "Si", "Ti", "Ti", "Ti", "Ti", "As", "Ti", "As", "As", "As", "As", "As", "Al", "Al", "Al", "Al", "Al", "Al", "As", "As", "As", "As", "As", "As", "Ga", "Ga", "Ga", "Ga", "Ga", "Ga", "As", "As", "As", "As", "As", "As", "Al", "Al", "Al", "Al", "Al", "Al", "As", "As", "As", "As", "As", "As", "Ga", "Ga", "Ga", "Ga", "Ga", "Ga", "As", "As", "As", "As", "As", "As", "Al", "Al", "Al", "Al", "Al", "Al", "As", "As", "As", "As", "As", "As", "Ga", "Ga", "Ga", "Ga", "Ga", "Ga", "As", "As", "As", "As", "As", "As", "Al", "Al", "Al", "Al", "Al", "Al", "As", "As", "As", "As", "As", "As", "Ga", "Ga", "Ga", "Ga", "Ga", "Ga", "As", "Ti", "Si", "Si", "Si", "Ti", "Si", "Ti", "Ti", "Si", "Ti", "Si", "Si", "Si", "Si", "Ti", "Ti", "Ti", "Si", "Si", "Si", "Si", "Ti", "Si", "Si", "Ti", "Si", "Si", "Si", "Si", "Ti", "Ti", "Ti", "Ti", "Ti", "Si", "Si", "Si", "Si", "Si", "Si", "Si", "Si", "Si", "Si", "Ti", "Ti", "Ti", "Ti", "Ti", "Si", "Si", "Si", "Si", "Si", "Si", "Si", "Si", "Si", "Si", "Ti", "Ti", "Ti", "Ti", "Ti", "Si", "Si", "Si", "Si", "Si", "Si", "Si", "Si", "Si", "Si"], "cartesian_positions_angstrom": [[-8.75, -11.226, -15.67], [-7.304, -8.836, -15.671], [-3.336, -6.467, -15.656], [-0.675, -1.551, -15.66], [-3.317, -1.659, -15.653], [-8.724, -6.358, -15.653], [-11.374, -11.246, -15.642], [-4.678, -8.815, -15.64], [-2.003, -4.008, -15.633], [-6.052, -11.264, -15.638], [-9.998, -8.797, -15.635], [-4.728, -4.006, -15.61], [-7.312, -4.01, -15.613], [-6.035, -6.418, -15.595], [-6.001, -1.598, -15.598], [-5.37, -9.976, -13.628], [-10.676, -10.091, -13.627], [-2.634, -5.374, -13.559], [-1.368, -2.644, -13.556], [-8.024, -10.036, -13.548], [-5.049, -5.342, -13.531], [-6.987, -2.677, -13.535], [-2.771, -0.51, -13.462], [-9.257, -7.508, -13.454], [-6.847, -7.652, -13.449], [-5.185, -0.374, -13.445], [-3.966, -2.902, -13.433], [-8.066, -5.118, -13.434], [-8.073, -0.312, -13.398], [-3.96, -7.709, -13.393], [-6.014, -4.008, -11.678], [-4.009, -10.03, -11.548], [-1.993, -4.014, -11.502], [-5.752, -7.892, -11.337], [-6.275, -0.121, -11.335], [-5.855, -11.999, -11.325], [-10.184, -8.062, -11.322], [-1.959, -2.032, -9.969], [-2.049, -5.988, -9.963], [-5.976, -5.913, -9.942], [-6.059, -2.102, -9.941], [-6.115, -9.956, -9.908], [-9.932, -10.105, -9.903], [-4.005, -2.049, -8.584], [-8.031, -5.973, -8.584], [-4.012, -10.034, -8.555], [-8.03, -2.07, -8.512], [-4.008, -5.954, -8.508], [-8.023, -10.032, -8.442], [-4.014, -7.99, -7.118], [-8.025, -0.034, -7.121], [-8.028, -7.947, -7.091], [-4.009, -0.074, -7.093], [-4.005, -3.984, -7.061], [-8.033, -4.037, -7.062], [-10.04, -8.023, -5.69], [-2.004, -4.014, -5.655], [-6.016, -8.027, -5.689], [-6.019, -4.014, -5.664], [-10.037, -12.046, -5.69], [-6.012, -12.051, -5.689], [-10.037, -10.037, -4.256], [-2.007, -6.022, -4.256], [-6.022, -10.037, -4.256], [-6.022, -6.022, -4.256], [-6.022, -2.007, -4.256], [-2.007, -2.007, -4.256], [-8.029, -10.037, -2.844], [-8.029, -6.022, -2.844], [-4.015, -10.037, -2.844], [-4.015, -6.022, -2.844], [-4.015, -2.007, -2.844], [-8.029, -2.007, -2.844], [-8.029, -8.029, -1.422], [-8.029, -4.015, -1.422], [-4.015, -8.029, -1.422], [-4.015, -4.015, -1.422], [-8.029, -12.044, -1.422], [0.0, 0.0, -1.422], [-10.037, -8.029, 0.0], [-2.007, -4.015, 0.0], [-6.022, -8.029, 0.0], [-6.022, -4.015, 0.0], [-10.037, -12.044, 0.0], [-6.022, -12.044, 0.0], [-10.037, -10.037, 1.411], [-2.007, -6.022, 1.411], [-6.022, -10.037, 1.411], [-6.022, -6.022, 1.411], [-6.022, -2.007, 1.411], [-2.007, -2.007, 1.411], [-8.029, -10.037, 2.822], [-8.029, -6.022, 2.822], [-4.015, -10.037, 2.822], [-4.015, -6.022, 2.822], [-4.015, -2.007, 2.822], [-8.029, -2.007, 2.822], [-8.029, -8.029, 4.245], [-8.029, -4.015, 4.245], [-4.015, -8.029, 4.245], [-4.015, -4.015, 4.245], [-8.029, -12.044, 4.245], [0.0, 0.0, 4.245], [-10.036, -8.034, 5.68], [-2.01, -3.992, 5.661], [-6.018, -8.03, 5.73], [-6.018, -4.069, 5.653], [-10.034, -12.075, 5.665], [-6.026, -11.991, 5.651], [-2.027, -1.941, 7.024], [-6.03, -2.078, 7.035], [-2.007, -6.0, 7.064], [-10.032, -10.067, 7.07], [-5.996, -6.014, 7.149], [-6.024, -10.047, 7.151], [-8.052, -2.007, 8.403], [-4.025, -2.019, 8.44], [-8.044, -5.995, 8.544], [-3.984, -10.108, 8.564], [-8.059, -10.049, 8.572], [-3.967, -6.027, 8.583], [-8.678, -3.946, 9.8], [-3.394, -8.093, 9.864], [-8.628, -8.0, 9.87], [-7.424, -0.114, 9.876], [-4.563, -0.074, 9.875], [-3.472, -3.946, 9.899], [-7.165, -3.174, 11.89], [-5.994, -10.401, 12.044], [-0.807, -0.694, 12.032], [-3.309, -0.84, 12.052], [-4.711, -7.932, 12.068], [-1.939, -3.236, 12.074], [-7.277, -8.063, 12.071], [-5.991, -0.757, 12.073], [-6.004, -5.585, 12.086], [-4.55, -3.1, 12.106], [-10.022, -8.022, 12.134], [-8.869, -5.653, 12.148], [-11.226, -10.414, 12.16], [-8.698, -10.34, 12.176], [-3.333, -5.681, 12.18], [-7.996, -1.996, 14.138], [-7.983, -6.816, 14.226], [-4.0, -9.192, 14.231], [-5.278, -11.598, 14.2], [-6.698, -9.244, 14.219], [-2.677, -2.014, 14.216], [-10.701, -11.618, 14.224], [-7.982, -11.633, 14.246], [-9.31, -4.408, 14.232], [-5.286, -6.776, 14.231], [-4.002, -4.381, 14.259], [-6.706, -4.433, 14.241], [-5.272, -1.942, 14.236], [-9.32, -9.21, 14.268], [-2.665, -6.804, 14.272], [-5.99, -3.191, 16.345], [-1.97, -5.593, 16.38], [-5.99, -8.013, 16.355], [-10.01, -10.422, 16.376], [-1.973, -0.778, 16.345], [-8.701, -3.169, 16.34], [-4.686, -5.598, 16.371], [-8.704, -8.0, 16.37], [-4.691, -10.415, 16.354], [-4.697, -0.777, 16.368], [-3.267, -3.187, 16.371], [-7.292, -5.606, 16.363], [-3.278, -8.015, 16.378], [-7.292, -10.421, 16.364], [-7.298, -0.799, 16.332], [-8.002, -4.394, 18.477], [-3.982, -6.802, 18.495], [-7.994, -9.212, 18.485], [-3.978, -11.623, 18.477], [-3.984, -1.985, 18.489], [-5.287, -4.391, 18.482], [-9.298, -6.81, 18.492], [-5.279, -9.21, 18.484], [-9.295, -11.624, 18.483], [-1.27, -1.984, 18.475], [-2.691, -4.394, 18.494], [-6.694, -6.8, 18.482], [-10.714, -9.213, 18.496], [-6.694, -11.624, 18.481], [-6.702, -1.985, 18.468], [-5.978, -5.6, 20.606], [-10.008, -8.012, 20.613], [-5.99, -10.41, 20.601], [-5.987, -0.786, 20.595], [-1.965, -3.2, 20.602], [-8.696, -5.616, 20.606], [-4.689, -8.018, 20.622], [-8.706, -10.431, 20.598], [-0.671, -0.788, 20.603], [-4.68, -3.207, 20.618], [-3.269, -5.595, 20.626], [-7.289, -7.993, 20.608], [-11.311, -10.408, 20.62], [-3.272, -0.778, 20.609], [-7.282, -3.182, 20.593]]}, "structure_relaxed_in_r2scan": {"lattice_angstrom": [[-8.029, 0.0, 0.0], [-4.015, -12.044, 0.0], [2.048, -2.788, 38.475]], "species": ["Si", "Si", "Si", "Si", "Si", "Si", "Si", "Si", "Ti", "Ti", "Ti", "Si", "Si", "Ti", "Ti", "Si", "Si", "Si", "Si", "Ti", "Si", "Si", "Si", "Si", "Si", "Si", "Ti", "Ti", "Ti", "Ti", "As", "Ti", "As", "As", "As", "As", "As", "Al", "Al", "Al", "Al", "Al", "Al", "As", "As", "As", "As", "As", "As", "Ga", "Ga", "Ga", "Ga", "Ga", "Ga", "As", "As", "As", "As", "As", "As", "Al", "Al", "Al", "Al", "Al", "Al", "As", "As", "As", "As", "As", "As", "Ga", "Ga", "Ga", "Ga", "Ga", "Ga", "As", "As", "As", "As", "As", "As", "Al", "Al", "Al", "Al", "Al", "Al", "As", "As", "As", "As", "As", "As", "Ga", "Ga", "Ga", "Ga", "Ga", "Ga", "As", "As", "As", "As", "As", "As", "Al", "Al", "Al", "Al", "Al", "Al", "As", "As", "As", "As", "As", "As", "Ga", "Ga", "Ga", "Ga", "Ga", "Ga", "As", "Ti", "Si", "Si", "Si", "Ti", "Si", "Ti", "Ti", "Si", "Ti", "Si", "Si", "Si", "Si", "Ti", "Ti", "Ti", "Si", "Si", "Si", "Si", "Ti", "Si", "Si", "Ti", "Si", "Si", "Si", "Si", "Ti", "Ti", "Ti", "Ti", "Ti", "Si", "Si", "Si", "Si", "Si", "Si", "Si", "Si", "Si", "Si", "Ti", "Ti", "Ti", "Ti", "Ti", "Si", "Si", "Si", "Si", "Si", "Si", "Si", "Si", "Si", "Si", "Ti", "Ti", "Ti", "Ti", "Ti", "Si", "Si", "Si", "Si", "Si", "Si", "Si", "Si", "Si", "Si"], "cartesian_positions_angstrom": [[-8.762, -11.256, -15.742], [-7.288, -8.821, -15.747], [-3.328, -6.464, -15.662], [-0.676, -1.568, -15.669], [-3.319, -1.66, -15.673], [-8.718, -6.37, -15.676], [-11.384, -11.238, -15.656], [-4.662, -8.836, -15.658], [-2.005, -4.014, -15.644], [-6.068, -11.268, -15.65], [-9.98, -8.806, -15.645], [-4.729, -4.041, -15.618], [-7.312, -3.986, -15.627], [-6.036, -6.431, -15.597], [-6.0, -1.597, -15.594], [-5.35, -9.953, -13.629], [-10.696, -10.118, -13.623], [-2.616, -5.378, -13.572], [-1.394, -2.65, -13.579], [-8.022, -10.037, -13.701], [-5.033, -5.397, -13.524], [-7.01, -2.632, -13.524], [-2.788, -0.523, -13.469], [-9.245, -7.509, -13.467], [-6.817, -7.722, -13.43], [-5.217, -0.308, -13.428], [-3.985, -2.912, -13.46], [-8.055, -5.109, -13.463], [-8.086, -0.31, -13.419], [-3.952, -7.716, -13.418], [-6.02, -4.014, -11.683], [-4.009, -10.036, -11.519], [-2.005, -4.015, -11.476], [-5.725, -7.896, -11.3], [-6.312, -0.128, -11.299], [-5.878, -11.974, -11.311], [-10.178, -8.093, -11.311], [-1.963, -2.016, -9.983], [-2.05, -6.008, -9.98], [-5.969, -5.921, -9.933], [-6.071, -2.103, -9.933], [-6.16, -9.949, -9.902], [-9.89, -10.12, -9.901], [-4.006, -2.05, -8.578], [-8.034, -5.979, -8.579], [-4.011, -10.035, -8.576], [-8.044, -2.077, -8.495], [-3.998, -5.952, -8.493], [-8.025, -10.035, -8.405], [-4.016, -8.008, -7.135], [-8.026, -0.021, -7.137], [-8.029, -7.947, -7.082], [-4.012, -0.08, -7.083], [-4.0, -3.987, -7.06], [-8.042, -4.042, -7.061], [-10.048, -8.02, -5.686], [-2.006, -4.014, -5.647], [-6.011, -8.026, -5.686], [-6.022, -4.014, -5.666], [-10.045, -12.047, -5.687], [-6.008, -12.054, -5.687], [-10.037, -10.037, -4.256], [-2.007, -6.022, -4.256], [-6.022, -10.037, -4.256], [-6.022, -6.022, -4.256], [-6.022, -2.007, -4.256], [-2.007, -2.007, -4.256], [-8.029, -10.037, -2.844], [-8.029, -6.022, -2.844], [-4.015, -10.037, -2.844], [-4.015, -6.022, -2.844], [-4.015, -2.007, -2.844], [-8.029, -2.007, -2.844], [-8.029, -8.029, -1.422], [-8.029, -4.015, -1.422], [-4.015, -8.029, -1.422], [-4.015, -4.015, -1.422], [-8.029, -12.044, -1.422], [0.0, 0.0, -1.422], [-10.037, -8.029, 0.0], [-2.007, -4.015, 0.0], [-6.022, -8.029, 0.0], [-6.022, -4.015, 0.0], [-10.037, -12.044, 0.0], [-6.022, -12.044, 0.0], [-10.037, -10.037, 1.411], [-2.007, -6.022, 1.411], [-6.022, -10.037, 1.411], [-6.022, -6.022, 1.411], [-6.022, -2.007, 1.411], [-2.007, -2.007, 1.411], [-8.029, -10.037, 2.822], [-8.029, -6.022, 2.822], [-4.015, -10.037, 2.822], [-4.015, -6.022, 2.822], [-4.015, -2.007, 2.822], [-8.029, -2.007, 2.822], [-8.029, -8.029, 4.245], [-8.029, -4.015, 4.245], [-4.015, -8.029, 4.245], [-4.015, -4.015, 4.245], [-8.029, -12.044, 4.245], [0.0, 0.0, 4.245], [-10.039, -8.036, 5.669], [-2.019, -3.995, 5.64], [-6.02, -8.028, 5.716], [-6.014, -4.079, 5.636], [-10.029, -12.072, 5.648], [-6.033, -11.979, 5.633], [-2.054, -1.935, 6.995], [-6.01, -2.084, 7.012], [-2.008, -5.998, 7.057], [-10.042, -10.071, 7.071], [-6.01, -6.018, 7.151], [-6.023, -10.041, 7.152], [-8.06, -2.014, 8.306], [-4.026, -2.016, 8.441], [-8.058, -5.944, 8.537], [-3.988, -10.136, 8.569], [-8.062, -10.033, 8.557], [-3.969, -6.036, 8.56], [-8.718, -3.873, 9.782], [-3.381, -8.104, 9.845], [-8.648, -7.959, 9.84], [-7.423, -0.198, 9.836], [-4.609, -0.044, 9.861], [-3.472, -3.978, 9.894], [-7.177, -3.091, 11.833], [-5.995, -10.411, 12.08], [-0.774, -0.664, 12.029], [-3.334, -0.889, 12.095], [-4.668, -7.922, 12.075], [-1.931, -3.281, 12.114], [-7.323, -8.066, 12.062], [-5.978, -0.706, 12.074], [-6.016, -5.55, 12.152], [-4.549, -3.258, 12.088], [-10.02, -8.028, 12.142], [-8.817, -5.669, 12.206], [-11.263, -10.41, 12.251], [-8.636, -10.347, 12.212], [-3.37, -5.66, 12.219], [-7.99, -1.995, 14.143], [-7.963, -6.826, 14.268], [-3.993, -9.175, 14.278], [-5.26, -11.615, 14.241], [-6.694, -9.227, 14.245], [-2.663, -2.02, 14.266], [-10.684, -11.61, 14.274], [-7.963, -11.643, 14.269], [-9.283, -4.425, 14.285], [-5.281, -6.777, 14.266], [-3.984, -4.38, 14.306], [-6.693, -4.394, 14.29], [-5.252, -1.976, 14.234], [-9.307, -9.22, 14.305], [-2.65, -6.788, 14.307], [-5.966, -3.184, 16.404], [-1.953, -5.595, 16.442], [-5.978, -8.01, 16.408], [-10.003, -10.419, 16.43], [-1.966, -0.779, 16.398], [-8.675, -3.165, 16.381], [-4.657, -5.597, 16.428], [-8.687, -7.999, 16.425], [-4.677, -10.406, 16.397], [-4.679, -0.779, 16.402], [-3.259, -3.195, 16.425], [-7.282, -5.602, 16.409], [-3.27, -8.012, 16.435], [-7.302, -10.428, 16.403], [-7.287, -0.806, 16.369], [-7.993, -4.391, 18.533], [-3.971, -6.804, 18.554], [-7.98, -9.214, 18.539], [-3.968, -11.62, 18.512], [-3.979, -1.99, 18.53], [-5.285, -4.394, 18.543], [-9.296, -6.818, 18.56], [-5.268, -9.21, 18.537], [-9.291, -11.628, 18.535], [-1.271, -1.991, 18.521], [-2.675, -4.397, 18.554], [-6.673, -6.798, 18.538], [-10.694, -9.21, 18.558], [-6.672, -11.621, 18.526], [-6.684, -1.982, 18.521], [-5.971, -5.595, 20.674], [-10.004, -8.014, 20.692], [-5.987, -10.403, 20.648], [-5.978, -0.783, 20.662], [-1.954, -3.203, 20.654], [-8.68, -5.609, 20.679], [-4.696, -8.01, 20.698], [-8.697, -10.429, 20.667], [-0.653, -0.786, 20.647], [-4.672, -3.196, 20.682], [-3.249, -5.603, 20.701], [-7.294, -7.995, 20.68], [-11.304, -10.421, 20.679], [-3.272, -0.776, 20.654], [-7.274, -3.18, 20.661]]}}, {"contact_face": "(010)", "contact_strains_percent": [-0.8, -4.2], "area_angstrom2": 96.7, "formula": "Al24As53Ga24Si52Ti30", "electron_barrier_eV": 1.07, "hole_barrier_eV": 0.67, "interface_energy_J_per_m2": 1.31, "rough_electron_barriers_at_the_semiconductors_upper_and_lower_faces_from_the_field_in_its_middle_eV": [1.16, 0.98], "k_mesh": [4, 2, 1], "largest_force_eV_per_angstrom": 0.077, "relaxation_settled": true, "thickest_mixed_layer_angstrom": 0.0, "contact_atoms": 82, "contact_atoms_over_3.6_angstrom_from_the_semiconductors": 45, "structure_from_the_learned_potential": {"lattice_angstrom": [[-8.029, 0.0, 0.0], [-4.015, -12.044, 0.0], [2.049, 4.313, 35.527]], "species": ["Ti", "Ti", "Ti", "Ti", "Ti", "Si", "Si", "Si", "Si", "Si", "Si", "Si", "Si", "Si", "Si", "Ti", "Ti", "Ti", "Ti", "Ti", "Si", "Si", "Si", "As", "As", "As", "As", "As", "As", "Al", "Al", "Al", "Al", "Al", "Al", "As", "As", "As", "As", "As", "As", "Ga", "Ga", "Ga", "Ga", "Ga", "Ga", "As", "As", "As", "As", "As", "As", "Al", "Al", "Al", "Al", "Al", "Al", "As", "As", "As", "As", "As", "As", "Ga", "Ga", "Ga", "Ga", "Ga", "Ga", "As", "As", "As", "As", "As", "As", "Al", "Al", "Al", "Al", "Al", "Al", "As", "As", "As", "As", "As", "As", "Ga", "Ga", "Ga", "Ga", "Ga", "Ga", "As", "As", "As", "As", "As", "As", "Al", "Al", "Al", "Al", "Al", "Al", "As", "As", "As", "As", "As", "As", "Ga", "Ga", "Ga", "Ga", "Ga", "Ga", "As", "As", "As", "As", "As", "Ti", "Ti", "Ti", "Ti", "Ti", "Si", "Si", "Si", "Si", "Si", "Si", "Si", "Si", "Si", "Ti", "Ti", "Ti", "Ti", "Ti", "Si", "Si", "Si", "Si", "Si", "Si", "Si", "Si", "Si", "Si", "Ti", "Ti", "Ti", "Ti", "Ti", "Si", "Si", "Si", "Si", "Si", "Si", "Si", "Si", "Si", "Si", "Ti", "Ti", "Ti", "Ti", "Ti", "Si", "Si", "Si", "Si", "Si", "Si", "Si", "Si", "Si", "Si"], "cartesian_positions_angstrom": [[-8.029, -9.637, -15.285], [-4.006, -2.4, -15.294], [-8.034, -4.81, -15.224], [-3.997, -7.225, -15.214], [-4.013, -12.039, -15.176], [-6.034, -8.407, -14.501], [-6.003, -3.628, -14.504], [-2.026, -1.182, -14.381], [-10.013, -10.854, -14.375], [-2.002, -6.015, -14.294], [-10.006, -8.46, -14.091], [-2.027, -3.577, -14.1], [-5.988, -1.266, -14.02], [-6.056, -10.774, -14.014], [-6.019, -6.017, -14.009], [-4.037, -9.538, -13.151], [-8.003, -2.498, -13.151], [-8.026, -12.053, -13.14], [-4.049, -4.691, -13.118], [-7.984, -7.34, -13.116], [-7.987, -4.958, -12.49], [-4.045, -7.074, -12.482], [-4.012, -12.042, -12.476], [-9.987, -8.144, -11.477], [-2.045, -3.889, -11.484], [-6.047, -8.109, -11.43], [-5.987, -3.921, -11.43], [-2.105, -0.014, -11.267], [-9.934, -12.012, -11.265], [-10.035, -6.014, -10.104], [-6.018, -6.014, -10.027], [-6.004, -10.028, -9.882], [-6.036, -1.999, -9.882], [-10.017, -10.021, -9.86], [-2.025, -2.01, -9.866], [-8.044, -6.028, -8.603], [-3.994, -6.007, -8.601], [-8.008, -10.004, -8.483], [-4.031, -2.033, -8.484], [-4.003, -10.017, -8.477], [-8.039, -2.019, -8.48], [-8.033, -4.054, -7.109], [-4.006, -7.981, -7.107], [-8.029, -7.983, -7.094], [-4.01, -4.051, -7.092], [-8.027, -12.04, -7.084], [-8.028, 0.003, -7.071], [-10.035, -8.018, -5.67], [-2.002, -4.025, -5.67], [-6.014, -8.015, -5.677], [-6.025, -4.028, -5.677], [-10.032, -12.044, -5.662], [-6.023, -12.044, -5.662], [-10.037, -10.037, -4.256], [-2.007, -6.022, -4.256], [-6.022, -10.037, -4.256], [-6.022, -6.022, -4.256], [-6.022, -2.007, -4.256], [-2.007, -2.007, -4.256], [-8.029, -10.037, -2.844], [-8.029, -6.022, -2.844], [-4.015, -10.037, -2.844], [-4.015, -6.022, -2.844], [-4.015, -2.007, -2.844], [-8.029, -2.007, -2.844], [-8.029, -8.029, -1.422], [-8.029, -4.015, -1.422], [-4.015, -8.029, -1.422], [-4.015, -4.015, -1.422], [-8.029, -12.044, -1.422], [0.0, 0.0, -1.422], [-10.037, -8.029, 0.0], [-2.007, -4.015, 0.0], [-6.022, -8.029, 0.0], [-6.022, -4.015, 0.0], [-10.037, -12.044, 0.0], [-6.022, -12.044, 0.0], [-10.037, -10.037, 1.411], [-2.007, -6.022, 1.411], [-6.022, -10.037, 1.411], [-6.022, -6.022, 1.411], [-6.022, -2.007, 1.411], [-2.007, -2.007, 1.411], [-8.029, -10.037, 2.822], [-8.029, -6.022, 2.822], [-4.015, -10.037, 2.822], [-4.015, -6.022, 2.822], [-4.015, -2.007, 2.822], [-8.029, -2.007, 2.822], [-8.029, -8.029, 4.245], [-8.029, -4.015, 4.245], [-4.015, -8.029, 4.245], [-4.015, -4.015, 4.245], [-8.029, -12.044, 4.245], [0.0, 0.0, 4.245], [-10.041, -7.998, 5.69], [-2.004, -4.003, 5.654], [-6.002, -8.056, 5.692], [-6.03, -4.045, 5.647], [-10.048, -12.073, 5.685], [-6.015, -12.022, 5.666], [-2.011, -1.988, 7.042], [-5.951, -6.034, 7.075], [-10.048, -10.034, 7.064], [-6.105, -2.076, 7.078], [-2.012, -5.968, 7.111], [-5.983, -10.055, 7.136], [-4.033, -2.119, 8.388], [-7.965, -6.01, 8.439], [-8.035, -10.052, 8.471], [-3.976, -10.064, 8.587], [-8.123, -1.949, 8.574], [-4.005, -6.028, 8.598], [-4.602, -0.098, 9.659], [-8.431, -8.024, 9.898], [-7.986, -4.032, 9.904], [-3.625, -8.075, 10.038], [-11.46, -12.023, 10.022], [-3.878, -3.984, 10.055], [-6.095, -7.786, 11.234], [-6.024, -2.956, 11.264], [-9.821, -5.336, 11.332], [-2.849, -0.642, 11.552], [-8.907, -10.109, 11.858], [-1.909, -2.983, 12.03], [-5.95, -5.34, 12.051], [-5.821, -0.489, 12.039], [-9.966, -7.721, 12.079], [-6.215, -10.176, 12.098], [-4.027, -8.934, 12.747], [-7.942, -1.718, 12.847], [-7.966, -6.517, 12.907], [-3.93, -4.136, 12.914], [-3.978, -11.346, 12.973], [-3.943, -6.54, 13.314], [-7.963, -4.123, 13.396], [-3.926, -1.77, 13.395], [-8.029, -8.844, 13.59], [-5.967, -7.725, 14.077], [-5.953, -2.928, 14.082], [-1.903, -0.509, 14.12], [-1.947, -5.318, 14.142], [-10.086, -10.134, 14.181], [-5.949, -0.499, 14.751], [-6.008, -10.15, 14.768], [-1.931, -2.918, 14.821], [-5.964, -5.327, 14.834], [-10.025, -7.719, 14.859], [-4.017, -8.919, 15.433], [-7.977, -6.535, 15.48], [-3.953, -4.112, 15.471], [-7.948, -1.717, 15.43], [-7.991, -11.336, 15.432], [-3.971, -11.339, 16.089], [-8.006, -8.951, 16.189], [-3.973, -6.518, 16.146], [-7.969, -4.122, 16.164], [-3.944, -1.692, 16.123], [-10.017, -10.142, 16.956], [-5.983, -7.731, 16.928], [-1.956, -5.321, 16.94], [-5.958, -2.911, 16.916], [-1.944, -0.499, 16.926], [-10.004, -7.73, 17.501], [-5.969, -5.324, 17.482], [-1.952, -2.904, 17.482], [-5.965, -0.509, 17.448], [-5.981, -10.142, 17.454], [-7.987, -6.52, 18.293], [-3.96, -4.112, 18.256], [-7.969, -1.707, 18.281], [-7.985, -11.344, 18.251], [-3.982, -8.937, 18.284], [-8.005, -8.935, 18.966], [-3.953, -6.524, 18.966], [-7.99, -4.113, 18.905], [-3.965, -1.705, 18.954], [-3.96, -11.346, 18.886], [-10.005, -10.129, 19.61], [-5.979, -7.726, 19.556], [-1.953, -5.324, 19.612], [-5.98, -2.903, 19.582], [-1.945, -0.511, 19.581]]}, "structure_relaxed_in_r2scan": {"lattice_angstrom": [[-8.029, 0.0, 0.0], [-4.015, -12.044, 0.0], [2.051, 4.314, 35.574]], "species": ["Ti", "Ti", "Ti", "Ti", "Ti", "Si", "Si", "Si", "Si", "Si", "Si", "Si", "Si", "Si", "Si", "Ti", "Ti", "Ti", "Ti", "Ti", "Si", "Si", "Si", "As", "As", "As", "As", "As", "As", "Al", "Al", "Al", "Al", "Al", "Al", "As", "As", "As", "As", "As", "As", "Ga", "Ga", "Ga", "Ga", "Ga", "Ga", "As", "As", "As", "As", "As", "As", "Al", "Al", "Al", "Al", "Al", "Al", "As", "As", "As", "As", "As", "As", "Ga", "Ga", "Ga", "Ga", "Ga", "Ga", "As", "As", "As", "As", "As", "As", "Al", "Al", "Al", "Al", "Al", "Al", "As", "As", "As", "As", "As", "As", "Ga", "Ga", "Ga", "Ga", "Ga", "Ga", "As", "As", "As", "As", "As", "As", "Al", "Al", "Al", "Al", "Al", "Al", "As", "As", "As", "As", "As", "As", "Ga", "Ga", "Ga", "Ga", "Ga", "Ga", "As", "As", "As", "As", "As", "Ti", "Ti", "Ti", "Ti", "Ti", "Si", "Si", "Si", "Si", "Si", "Si", "Si", "Si", "Si", "Ti", "Ti", "Ti", "Ti", "Ti", "Si", "Si", "Si", "Si", "Si", "Si", "Si", "Si", "Si", "Si", "Ti", "Ti", "Ti", "Ti", "Ti", "Si", "Si", "Si", "Si", "Si", "Si", "Si", "Si", "Si", "Si", "Ti", "Ti", "Ti", "Ti", "Ti", "Si", "Si", "Si", "Si", "Si", "Si", "Si", "Si", "Si", "Si"], "cartesian_positions_angstrom": [[-8.02, -9.631, -15.336], [-4.016, -2.401, -15.333], [-8.039, -4.789, -15.231], [-4.001, -7.234, -15.225], [-4.01, -12.038, -15.149], [-6.048, -8.4, -14.566], [-5.994, -3.628, -14.572], [-2.059, -1.167, -14.48], [-9.979, -10.859, -14.452], [-2.005, -6.01, -14.338], [-9.991, -8.462, -14.114], [-2.048, -3.563, -14.12], [-5.964, -1.294, -14.012], [-6.072, -10.738, -14.013], [-6.023, -6.01, -13.976], [-4.013, -9.545, -13.216], [-8.029, -2.472, -13.21], [-8.022, -12.046, -13.15], [-4.056, -4.663, -13.128], [-7.982, -7.356, -13.123], [-8.035, -4.946, -12.51], [-4.007, -7.071, -12.506], [-4.012, -12.019, -12.45], [-9.975, -8.085, -11.45], [-2.072, -3.975, -11.433], [-6.035, -8.084, -11.452], [-6.0, -3.963, -11.443], [-2.154, -0.028, -11.26], [-9.88, -12.036, -11.261], [-10.031, -6.026, -10.003], [-6.017, -6.024, -10.004], [-6.002, -10.035, -9.913], [-6.033, -2.02, -9.903], [-10.021, -10.029, -9.89], [-2.015, -2.031, -9.884], [-8.024, -6.035, -8.556], [-4.011, -6.02, -8.557], [-8.009, -9.996, -8.492], [-4.027, -2.053, -8.486], [-4.005, -10.029, -8.498], [-8.033, -2.021, -8.493], [-8.028, -4.043, -7.102], [-4.012, -8.008, -7.101], [-8.024, -8.001, -7.075], [-4.014, -4.051, -7.076], [-8.027, -12.046, -7.104], [-8.027, -0.002, -7.085], [-10.039, -8.023, -5.672], [-2.001, -4.022, -5.671], [-6.012, -8.022, -5.669], [-6.028, -4.024, -5.67], [-10.031, -12.044, -5.675], [-6.024, -12.043, -5.675], [-10.037, -10.037, -4.256], [-2.007, -6.022, -4.256], [-6.022, -10.037, -4.256], [-6.022, -6.022, -4.256], [-6.022, -2.007, -4.256], [-2.007, -2.007, -4.256], [-8.029, -10.037, -2.844], [-8.029, -6.022, -2.844], [-4.015, -10.037, -2.844], [-4.015, -6.022, -2.844], [-4.015, -2.007, -2.844], [-8.029, -2.007, -2.844], [-8.029, -8.029, -1.422], [-8.029, -4.015, -1.422], [-4.015, -8.029, -1.422], [-4.015, -4.015, -1.422], [-8.029, -12.044, -1.422], [0.0, 0.0, -1.422], [-10.037, -8.029, 0.0], [-2.007, -4.015, 0.0], [-6.022, -8.029, 0.0], [-6.022, -4.015, 0.0], [-10.037, -12.044, 0.0], [-6.022, -12.044, 0.0], [-10.037, -10.037, 1.411], [-2.007, -6.022, 1.411], [-6.022, -10.037, 1.411], [-6.022, -6.022, 1.411], [-6.022, -2.007, 1.411], [-2.007, -2.007, 1.411], [-8.029, -10.037, 2.822], [-8.029, -6.022, 2.822], [-4.015, -10.037, 2.822], [-4.015, -6.022, 2.822], [-4.015, -2.007, 2.822], [-8.029, -2.007, 2.822], [-8.029, -8.029, 4.245], [-8.029, -4.015, 4.245], [-4.015, -8.029, 4.245], [-4.015, -4.015, 4.245], [-8.029, -12.044, 4.245], [0.0, 0.0, 4.245], [-10.041, -8.008, 5.683], [-2.001, -4.005, 5.638], [-6.012, -8.067, 5.682], [-6.027, -4.059, 5.63], [-10.045, -12.069, 5.683], [-6.014, -12.011, 5.662], [-1.971, -1.988, 7.018], [-5.994, -6.046, 7.063], [-10.044, -10.037, 7.085], [-6.071, -2.092, 7.057], [-2.006, -5.967, 7.095], [-5.988, -10.053, 7.155], [-3.989, -2.104, 8.359], [-7.985, -5.984, 8.462], [-8.037, -10.024, 8.506], [-3.975, -10.075, 8.613], [-8.076, -1.984, 8.541], [-4.024, -6.07, 8.525], [-4.572, -0.103, 9.668], [-8.45, -7.966, 9.957], [-7.996, -4.015, 9.979], [-3.619, -8.064, 10.062], [-11.414, -12.09, 9.997], [-3.926, -4.022, 9.932], [-6.08, -7.771, 11.213], [-5.948, -3.013, 11.235], [-9.969, -5.276, 11.296], [-2.877, -0.608, 11.572], [-8.928, -10.092, 11.844], [-1.93, -2.954, 12.073], [-5.927, -5.347, 12.108], [-5.807, -0.482, 12.061], [-9.988, -7.674, 12.12], [-6.247, -10.155, 12.136], [-4.018, -8.933, 12.709], [-7.957, -1.677, 12.772], [-7.973, -6.492, 12.858], [-3.936, -4.126, 12.97], [-3.976, -11.324, 13.199], [-3.943, -6.542, 13.406], [-7.979, -4.09, 13.436], [-3.936, -1.761, 13.446], [-8.057, -8.804, 13.596], [-5.968, -7.724, 14.055], [-5.968, -2.926, 14.053], [-1.918, -0.498, 14.12], [-1.949, -5.304, 14.118], [-10.059, -10.131, 14.169], [-5.943, -0.49, 14.765], [-6.016, -10.142, 14.775], [-1.931, -2.904, 14.812], [-5.973, -5.32, 14.815], [-10.027, -7.713, 14.857], [-4.019, -8.915, 15.503], [-7.985, -6.519, 15.521], [-3.959, -4.106, 15.537], [-7.951, -1.709, 15.454], [-7.993, -11.33, 15.497], [-3.978, -11.33, 16.108], [-8.01, -8.934, 16.198], [-3.969, -6.517, 16.17], [-7.972, -4.113, 16.183], [-3.95, -1.685, 16.164], [-10.016, -10.135, 16.953], [-5.985, -7.723, 16.912], [-1.961, -5.31, 16.938], [-5.964, -2.907, 16.933], [-1.946, -0.488, 16.929], [-9.998, -7.723, 17.546], [-5.972, -5.315, 17.513], [-1.953, -2.905, 17.532], [-5.972, -0.495, 17.504], [-5.982, -10.129, 17.496], [-7.984, -6.523, 18.297], [-3.964, -4.107, 18.275], [-7.976, -1.702, 18.294], [-7.984, -11.336, 18.262], [-3.98, -8.923, 18.282], [-7.988, -8.939, 18.98], [-3.964, -6.514, 18.973], [-7.984, -4.115, 18.912], [-3.965, -1.694, 18.992], [-3.971, -11.33, 18.908], [-9.996, -10.117, 19.621], [-5.979, -7.723, 19.591], [-1.956, -5.326, 19.628], [-5.98, -2.89, 19.61], [-1.953, -0.508, 19.614]]}}], "notes_on_the_results": {"notes": ["in cells 1, 2 and 4 the two interfaces together are rich in the semiconductor's anions, as the search could choose among a face's endings and add atoms; a real contact with fewer to draw on could have another barrier", "the search could add or remove atoms at the chemical potentials given, as if from a reservoir, and the interface energy includes what that gained; had the two crystals been their only source, with pure elements left over or the alloy's proportions shifted, the same cells would give 1.75 J/m², or less if those elements reacted in turn", "along (001) this ordered alloy is a stack of pure planes, and the search tried only three of each face's four endings, so which parent compound's layer meets the contact, and a surplus of up to a plane, may come from that limit or from only a slight preference"]}, "run_times": ["structure search with the learned potential PET-MAD, 8 runs (130 to 210 atoms): 442 to 968 s each on 16 vCPUs (AMD EPYC, Intel Xeon).", "r²SCAN relaxation in our DFT code, 4 runs (183 to 210 atoms): 247 to 411 s each on 16 vCPUs (AMD EPYC).", "r²SCAN single point in our DFT code (210 atoms): 236 s on 60 vCPUs (AMD EPYC).", "r²SCAN single point in our DFT code, 3 runs (183 to 202 atoms): 176 to 231 s each on 16 vCPUs (AMD EPYC, Intel Xeon)."]}